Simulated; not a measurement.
{"formula": "BaZnIn", "space_group": "P-6m2", "property": "relaxed structure and formation energy", "method": {"name": "r²SCAN", "program": "dft", "known_error": "On alloys and other crystals with few anions or none in our tests, it missed measured formation enthalpies by 0.05 eV per atom and volumes by 1.5% on average. Its competing phases and elements may have used any of our builds. Put on one zero, their energies agreed within 0.13 meV per atom in nine of ten, but about one magnetic run in fifty ended in another state."}, "notes": ["A learned potential took the relaxation's first steps, and DFT finished it. No distortion of lower symmetry was looked for, except any that an order of spins or orbitals brings, so the crystal may be unstable against one.", "The hull is built from a list of measured and predicted phases of these elements, in the same method. Most of those were relaxed by a learned potential and then loosely by DFT, which in a few left the potential's cell as it was.", "The states at the Fermi level are averaged over about 0.1 eV.", "The formation energy is relative to bcc Ba, hcp Zn and tetragonal In."], "values": {"formation_energy_eV_per_atom": -0.402, "energy_above_hull_meV_per_atom": 65, "cohesive_energy_eV_per_atom": 2.37, "band_gap_eV": 0.0, "states_at_fermi_level_per_eV_per_atom": 0.48, "unenhanced_sommerfeld_coefficient_mJ_per_K2_per_mol_of_atoms": 1.13, "density_g_per_cm3": 5.62, "volume_Å3_per_atom": 31.26, "magnetic_order": "none", "dimensions_of_bonding": 3, "is_polar": false, "nearest_neighbours_Å": {"Zn–In": 2.86, "Ba–Zn": 3.61}, "neighbours": {"Ba": "6 Zn at 3.61 Å and 6 In at 3.61 Å", "Zn": "3 In at 2.86 Å and 6 Ba at 3.61 Å", "In": "3 Zn at 2.86 Å and 6 Ba at 3.61 Å"}, "lowest_mixture_of_other_formulas": [{"formula": "BaIn", "space_group": "Cmcm", "share_of_atoms": 0.4, "formation_energy_eV_per_atom": -0.579, "structure_is_from": "the Materials Project"}, {"formula": "BaZn5", "space_group": "Cmcm", "share_of_atoms": 0.4, "formation_energy_eV_per_atom": -0.26, "structure_is_from": "the Materials Project"}, {"formula": "BaIn2", "space_group": "Imma", "share_of_atoms": 0.2, "formation_energy_eV_per_atom": -0.655, "structure_is_from": "the Materials Project"}], "energy_above_that_mixture_meV_per_atom": 65}, "structure": {"cell": {"a": 4.96, "c": 4.401}, "sites": [["Ba", "1a", 0, 0, 0], ["Zn", "1d", "1/3", "2/3", 0.5], ["In", "1f", "2/3", "1/3", 0.5]], "relaxed_in": "r²SCAN", "before_relaxation": {"source": "a calculated one from the Alexandria database", "space_group": "P-6m2", "cell": {"a": 5.025, "c": 4.368}, "sites": [["Ba", "1a", 0, 0, 0], ["Zn", "1d", "1/3", "2/3", 0.5], ["In", "1f", "2/3", "1/3", 0.5]]}}, "notes_on_the_results": {"notes": ["Another structure of this formula, one from Alexandria in space group C2/m, lies 10 meV per atom below the crystal. That structure has a formation energy of −0.412 eV per atom and 29.2 Å³ per atom, and is listed with 6 atoms in its primitive cell. On its own mesh of k-points, that structure's gap is zero in r²SCAN.", "No lower state came from starting with parallel spins. The first, coarse run had moments, which died in the relaxation."]}, "run_times": {"relaxation_and_ground_state": ["The learned potential PET-MAD, first guess at the structure, which DFT may not use (3 atoms): 11 s on 4 vCPUs (Intel Xeon).", "r²SCAN single point, 4 runs (3 atoms): from 7 s (392 k-points, light settings) to 13 s (392 k-points, spin-polarised, light settings) on 4 vCPUs (Intel Xeon), summing to 40 s.", "r²SCAN relaxation, 2 runs (3 atoms, 8×8×8 k-mesh, spin-polarised, 6 steps): 41 to 45 s each on 4 vCPUs (Intel Xeon).", "r²SCAN relaxation (3 atoms, 2,940 k-points, 4 steps): 15 s on 16 vCPUs (Intel Xeon).", "r²SCAN single point with band energies (3 atoms, 576 k-points, bands at 192 k-points): 13 s on 4 vCPUs (Intel Xeon).", "Together these used 14 vCPU-minutes."]}}